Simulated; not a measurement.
{"formula": "YNiSi3", "space_group": "Cmmm", "property": "Seebeck coefficient against doping and temperature", "of": {"carriers": "holes"}, "method": {"name": "Boltzmann equation at a constant relaxation time, on HSE06's bands with spin–orbit coupling, as our own script fitted them to its levels and r²SCAN's", "program": "The DFT code and BoltzTraP2 26.3.1", "known_error": "In our tests on five undoped semimetals at 300 K, it had the wrong sign in two, and missed the measured coefficients by 8 to 79 μV/K, while it gave another, Fe₂VAl, a false gap of about 1 eV. In later tests with the DFT code on ScAs and WSi₂, whose bands overlap by over 1 eV, it had the right signs, and missed their small coefficients by up to 7 μV/K. Our only test on a doped crystal whose bands overlap by over 0.1 eV in r²SCAN was Cu₃SbSe₄, which is really a semiconductor, and there it missed measured coefficients by up to 370 μV/K."}, "notes": ["Each mass is that of one parabolic band with as many holes and the same conductivity or Seebeck coefficient. Those are of the holes alone, and count the undoped crystal's own among them. The Seebeck mass is null where no such band was found.", "The values without an axis are for grains of all orientations side by side.", "While one sign of carrier conducts, the coefficient depends on how the relaxation time changes with energy, and not on its length. The second set of values has scattering in proportion to the density of states, which in doped crystals missed measurements by more, nearly always falling short, and sometimes had the wrong sign. Among undoped semimetals it had the measured sign in CoSi, NbP, NbAs, TaAs and ScAs, but on r²SCAN's bands not in Fe₂VAl.", "Doping only moves the Fermi level in the static crystal's bands, which is crude at 10²¹ per cm³. Phonon drag and polarons are left out, and whether the crystal can be so doped or so heated isn't calculated."], "caution": "Some of these results are doubtful; see the notes after them.", "structure": {"cell": {"a": 3.925, "b": 20.932, "c": 3.955}, "sites": [["Y", "4i", 0, 0.1687, 0], ["Ni", "4j", 0, 0.3902, 0.5], ["Si", "4i", 0, 0.4438, 0], ["Si", "4j", 0, 0.0562, 0.5], ["Si", "4j", 0, 0.2824, 0.5]], "relaxed_in": "r²SCAN", "starting_structure": "a calculated one from the Materials Project"}, "values": {"seebeck_coefficient_microvolt_per_K": null}, "ground_state": {"method": "r²SCAN", "program": "dft", "energy_above_hull_meV_per_atom": 0, "magnetic_order": "none"}, "notes_on_the_results": {"notes": ["The interpolation misses further points by about 19 meV, which is more than our check allows. So the figures are only a guide, and aren't counted as this crystal's values.", "The bands are r²SCAN's, corrected by a fit to HSE06's own levels at 70 k-points. Near the edges the fit misses a point that is left out of it by about 10 meV, on average.", "The bands have an overlap of 3.01 eV, against an overlap of 2.32 eV in r²SCAN with spin–orbit coupling. A narrow gap or an overlap can change much with the method, and these results with it.", "Within 0.3 eV of their top, the valence bands have maxima at a point near k = (0.24, 0.01, 0.04) (4 valleys), at a point near k = (0.1, 1, 0.22) (4 valleys, 0.11 eV lower) and at a point near k = (0, 1, 0.17) (2 valleys, 0.24 eV lower). Here k is in the reciprocal axes of the conventional cell. Valleys with a barrier of under 15 meV between them count as one.", "BoltzTraP2 interpolated the bands from 837 k-points that symmetry leaves distinct, and misses further points in and around the overlap by about 19 meV.", "If the real crystal has a gap, even HSE06 may leave it too narrow or closed, since the structure was relaxed without one, which can move the bonds that set it.", "The undoped crystal's own electrons and holes change the coefficient by 10 μV/K or more up to 10²¹ per cm³ at 300 K, up to 10²¹ at 600 K and up to 10²¹ at 900 K, and the second set's often at heavier doping and lower temperature too. Those values, of which some even have their sign reversed, hang on the overlap, and on giving electrons and holes the same relaxation time.", "The undoped values hang on the overlap, and the coefficient above all on the assumption that electrons and holes have the same relaxation time. At 600 and 900 K the two sets disagree even in its sign, so the bands alone don't settle it.", "The highest power factor is sought among the dopings of 10¹⁷ to 10²¹ per cm³ that give the coefficient the carriers' own sign, and leave the Fermi level within 0.5 eV of the overlap. At 300, 600 and 900 K it is still rising at one of those limits. At 300, 600 and 900 K its coefficient is under 100 μV/K in size, so the carriers' own conduction of heat would leave a poor thermoelectric."]}, "run_times": {"this_property": ["r²SCAN+SOC single point with band energies, 10 runs (10 atoms, 432 k-points): from 17 s (bands at 12 k-points) to 42 s (bands at 132 k-points) on 16 vCPUs (AMD EPYC), summing to 4.7 min.", "Gaussian-process model of a hybrid's correction to the bands, 4 runs: 1 to 2 s each on 4 vCPUs (AMD EPYC), summing to 6 s.", "HSE06+SOC single point with band energies, 3 runs (10 atoms, 30 k-points, light settings): from 7.0 min (bands at 18 k-points) to 9.2 min (bands at 22 k-points) on 16 vCPUs (AMD EPYC), summing to 24 min.", "BoltzTraP2, band interpolation and Boltzmann transport (10 atoms, 20 bands, 837 irreducible k-points): 33 s on 4 vCPUs (AMD EPYC).", "BoltzTraP2, band interpolation and search for valleys (10 atoms, 20 bands, 837 irreducible k-points): 23 s on 4 vCPUs (AMD EPYC).", "Together these used 7.7 vCPU-hours."]}}